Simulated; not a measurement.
{"material": "RhAl", "structure_type": "CsCl type", "space_group": "Pm-3m (221)", "method": "Plane-wave PAW DFT, on a perfect, fully ordered crystal. r²SCAN, PBEsol and RPBE each relaxed it at 0 K within its space group, and searched its primitive cell for a lower electronic or magnetic state. Each keeps its own lattice. The main method is r²SCAN, whose lattice and moments any further method takes, with no such search. Spin–orbit coupling is left out unless it's named. Each film or square line is a flawless single crystal at 295 K, with the bulk's bands, and with walls that are assumed to scatter every electron diffusely. Grain boundaries, liners, surface states and confinement are left out, so the narrowest widths only show that model's limit. It's solved in the relaxation-time approximation, in which each state takes the transport time of the nearest patch of the Fermi surface in the bulk's full Boltzmann solution for scattering by phonons. A mean is over 192 evenly spread orientations, as for long grains in series.", "lab_check": "This model passed its lab check on elemental metals' films. With diffuse faces the main method differed from 16 measured rises in resistivity of thin single-crystal films, of 6 elemental metals and nearly all from one laboratory, by 39% on average (12 too low), where our limit for passing is 50%, and gave about half of the one magnet's. It differed from 12 less certain values by a factor of 1.5 on average. An earlier study of this model missed a stricter limit on more films. Lines are unchecked. No compound has a firm check.", "conventional_cell_by_method": {"r²SCAN": {"a_A": 2.9785}, "PBEsol": {"a_A": 2.9722}, "RPBE": {"a_A": 3.0201}}, "primitive_cell_in_r²SCAN": {"vectors_A": [[2.9785, 0.0, 0.0], [0.0, 2.9785, 0.0], [0.0, 0.0, 2.9785]], "fractional_sites": [["Rh", 0.0, 0.0, 0.0], ["Al", 0.5, 0.5, 0.5]]}, "largest_difference_from_a_fuller_solution_on_the_Cartesian_axes_at_5_to_20_nm_percent": {"r²SCAN": 0.8, "PBEsol": 0.7, "RPBE": 0.7, "r²SCAN with spin–orbit coupling": 0.6}, "widths_nm": [2, 3, 4, 5, 7, 10, 15, 20, 30, 50], "mean_resistivity_uohm_cm": {"r²SCAN": {"bulk": 4.09, "film": [37.0, 27.7, 22.7, 19.6, 15.8, 12.8, 10.3, 8.91, 7.46, 6.19], "line": [87.6, 60.8, 47.2, 39.1, 29.6, 22.4, 16.7, 13.7, 10.7, 8.14]}, "PBEsol": {"bulk": 4.23, "film": [36.7, 27.5, 22.6, 19.5, 15.8, 12.8, 10.3, 8.97, 7.53, 6.28], "line": [86.0, 59.8, 46.5, 38.5, 29.2, 22.2, 16.5, 13.7, 10.7, 8.19]}, "RPBE": {"bulk": 4.89, "film": [38.6, 29.0, 23.9, 20.7, 16.8, 13.7, 11.1, 9.75, 8.26, 6.96], "line": [88.0, 61.4, 47.9, 39.8, 30.4, 23.2, 17.4, 14.5, 11.4, 8.89]}, "r²SCAN with spin–orbit coupling": {"bulk": 4.19, "film": [37.2, 27.9, 22.9, 19.8, 16.0, 13.0, 10.4, 9.04, 7.58, 6.3], "line": [88.1, 61.2, 47.6, 39.3, 29.8, 22.6, 16.8, 13.9, 10.8, 8.26]}}, "least_and_most_of_the_orientations_tried_in_r²SCAN_uohm_cm": {"film": {"5 nm": [12.8, 32.9], "10 nm": [9.36, 19.4], "20 nm": [7.19, 12.0]}, "line": {"5 nm": [26.0, 54.9], "10 nm": [16.4, 30.1], "20 nm": [11.0, 17.4]}}, "by_top_face_in_r²SCAN_uohm_cm": {"(001), with the current along [100]": {"film": {"5 nm": 32.9, "10 nm": 19.4, "20 nm": 12.0}, "line": {"5 nm": 54.8, "10 nm": 30.1, "20 nm": 17.4}}, "(001), with the current at right angles to [100]": {"film": {"5 nm": 32.9, "10 nm": 19.4, "20 nm": 12.0}, "line": {"5 nm": 54.9, "10 nm": 30.1, "20 nm": 17.4}}, "(110), with the current along [001]": {"film": {"5 nm": 16.2, "10 nm": 11.5, "20 nm": 8.6}, "line": {"5 nm": 53.8, "10 nm": 29.4, "20 nm": 17.0}}, "(110), with the current at right angles to [001]": {"film": {"5 nm": 12.8, "10 nm": 9.36, "20 nm": 7.19}, "line": {"5 nm": 41.7, "10 nm": 23.9, "20 nm": 14.4}}, "(111), with the current along [10-1]": {"film": {"5 nm": 17.7, "10 nm": 11.8, "20 nm": 8.42}, "line": {"5 nm": 42.0, "10 nm": 24.1, "20 nm": 14.6}}, "(111), with the current at right angles to [10-1]": {"film": {"5 nm": 17.7, "10 nm": 11.8, "20 nm": 8.42}, "line": {"5 nm": 32.1, "10 nm": 19.0, "20 nm": 12.2}}}, "mean_resistivity_of_a_10_nm_line": {"range_across_methods_as_percent_of_their_mean": 4.4, "over_copper's_in_the_same_functional": {"r²SCAN": 2.76, "PBEsol": 2.76, "RPBE": 2.67, "r²SCAN with spin–orbit coupling": 2.78}}, "mean_resistivity_of_a_5_nm_line": {"range_across_methods_as_percent_of_their_mean": 3.3, "over_copper's_in_the_same_functional": {"r²SCAN": 2.69, "PBEsol": 2.68, "RPBE": 2.58, "r²SCAN with spin–orbit coupling": 2.71}}, "run_times": ["r²SCAN relaxation of the crystal, with a search for lower electronic states, in the DFT code (2 atoms): 14 s on 16 vCPUs (AMD EPYC).", "PBEsol relaxation of the crystal, with a search for lower electronic states, in the DFT code (2 atoms): 9 s on 32 vCPUs (AMD EPYC).", "RPBE relaxation of the crystal, with a search for lower electronic states, in the DFT code (2 atoms): 10 s on 32 vCPUs (AMD EPYC).", "r²SCAN phonons and phonon-limited resistivity, in the DFT code (2 atoms): 75 s on 32 vCPUs (AMD EPYC).", "PBEsol phonons and phonon-limited resistivity, in the DFT code (2 atoms): 64 s on 32 vCPUs (AMD EPYC).", "RPBE phonons and phonon-limited resistivity, in the DFT code (2 atoms): 75 s on 32 vCPUs (AMD EPYC).", "r²SCAN with spin–orbit coupling phonons and phonon-limited resistivity, in the DFT code (2 atoms): 275 s on 32 vCPUs (AMD EPYC)."]}